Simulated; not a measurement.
{"formula": "MgSiO3", "space_group": "Cmcm", "property": "effective masses", "method": {"name": "r²SCAN without spin–orbit coupling or phonons, as the bare bands' conductivity masses, averaged over each edge's carriers at 300 K", "program": "The DFT code and BoltzTraP2 26.3.1", "known_error": "In our tests against HSE06 with spin–orbit coupling, r²SCAN's mean masses were 8% off for the electrons of 12 semiconductors and 13% off for the holes of nine, which were mostly too light."}, "notes": ["A carrier's mass is the harmonic mean over directions.", "The distance to the next band is the least at one k-point, among the states within 0.1 eV of the edge.", "The remaining notes are on the crystal's structure and ground state.", "The gap in r²SCAN is typically 20 to 30% too narrow, by our tests."], "values": {"electron_mass_mₑ": 0.4, "electron_masses_by_direction_mₑ": {"along a": 0.32, "along c": 0.44, "along b": 0.48}, "electron_density_of_states_mass_mₑ": 0.4, "effective_density_of_conduction_states_at_300_K_per_cm3": 6.4e+18, "conduction_bottom_at": "Γ", "distance_to_the_next_conduction_band_eV": 2.19, "hole_mass_mₑ": 2.6, "hole_masses_by_direction_mₑ": {"along c": 1.9, "along a": 1.9, "along b": 12}, "hole_density_of_states_mass_mₑ": 6.9, "effective_density_of_valence_states_at_300_K_per_cm3": 4.5e+20, "valence_top_at": "Γ", "distance_to_the_next_valence_band_eV": 0.0}, "structure": {"cell": {"a": 2.685, "b": 9.093, "c": 6.656}, "sites": [["Mg", "4c", 0, 0.2601, 0.25], ["Si", "4a", 0, 0, 0], ["O", "4c", 0, 0.9272, 0.25], ["O", "8f", 0, 0.3739, 0.5557]], "relaxed_in": "r²SCAN", "starting_structure": "a calculated one from the Materials Project"}, "ground_state": {"method": "r²SCAN", "program": "dft", "energy_above_hull_meV_per_atom": 246, "magnetic_order": "none"}, "notes_on_the_results": {"notes": ["Two bands meet at the valence top.", "The remaining notes are on the crystal's structure and ground state.", "The crystal lies 246 meV per atom above another structure of this formula, a measured one (COD 1548551) in space group P2_1/c."]}, "run_times": {"this_property": ["r²SCAN single point with band energies, 2 runs (10 atoms, 120 k-points): 9 s (bands at 120 k-points) and 10 s (bands at 253 k-points) on 4 vCPUs (AMD EPYC).", "r²SCAN single point with band energies, 3 runs (10 atoms, 120 k-points): from 5 s (bands at 320 k-points) to 14 s (bands at 283 k-points) on 16 vCPUs, summing to 26 s.", "BoltzTraP2, band interpolation and Boltzmann transport (10 atoms, 4 bands, 628 irreducible k-points): 12 s on 4 vCPUs (AMD EPYC).", "Together these used 9.0 vCPU-minutes."]}}